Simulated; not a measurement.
{"formula": "Gd2Si2O7", "space_group": "Pnma", "property": "orbital make-up of the electronic states", "method": {"name": "r²SCAN, with Löwdin's projections of the states", "program": "our DFT code", "known_error": "In our tests on 61 crystals, our DFT code and VASP agreed within 0.05 eV on a centre and 1 point on a share nine times in ten, but another choice of orbitals often changes a share by 10 to 60% of itself, and typically moves a centre by 0.1 eV, or by 0.3 for an early metal's d and 0.7 for a metal's p."}, "notes": ["Our DFT code projects the states on free atoms' orbitals, made orthogonal by Löwdin's method, and our own script averages over energy, so counts and shares are approximate.", "A shell's centre is the mean energy of the middle 80% of its filled states, over all its element's atoms, and its marks are the means around their 10% and 90% points. Its count includes its share of the bonds, so a formally empty shell has one too.", "What a shell has below the lowest energy that is counted, as in the 2s bands of N, O and F, is left out, so its count can be short.", "r²SCAN puts Gd's filled 4f states about 3 eV too high, and its empty ones too low.", "Energies are from the valence-band top, and states are counted down to −12 eV. A shell may have gaps between its marks, so its centre is a mean and needn't be a level. Weight in a distant band can pull a mark far out, and the centre too.", "The shares of the highest filled and the lowest empty state are means over any states that are degenerate with them. Those within 0.3 eV can differ, since a flatter band nearby can outweigh that state.", "The rest of the states lies in shells that aren't named, such as most elements' outer s, or in no orbital, as between the atoms. Most metals' empty p shells aren't projected on, so their neighbours' counts and shares take in part of that weight.", "The d shell of Gd is wide enough to take in part of the neighbours' states, so its weight in the filled states can be too high.", "These states are calculated without spin–orbit coupling, which would split Gd 4f.", "The remaining notes are on the crystal's structure and ground state.", "The gap in r²SCAN is typically 20 to 30% too narrow, by our tests.", "r²SCAN can choose the wrong magnetic order, or give one to a crystal that really has none."], "caution": "The crystal's structure or ground state is in some doubt; see the notes after the results.", "values": {"filled_shells": {"Gd 5d": {"electrons_per_atom": 1.1, "centre_eV": -2.72, "lower_mark_eV": -4.8, "upper_mark_eV": -1.0}, "Gd 4f": {"electrons_per_atom": 7.1, "centre_eV": -2.11, "lower_mark_eV": -2.5, "upper_mark_eV": -1.5}, "Si 3p": {"electrons_per_atom": 0.9, "centre_eV": -3.81, "lower_mark_eV": -6.3, "upper_mark_eV": -1.8}, "O 2p": {"electrons_per_atom": 5.0, "centre_eV": -2.26, "lower_mark_eV": -5.0, "upper_mark_eV": -0.5}}, "shares_within_0.3_eV_of_the_valence_band_top_percent": {"O 2p": 92, "Gd 4f": 4, "Gd 5d": 2, "the rest": 2}, "shares_within_0.3_eV_of_the_conduction_band_bottom_percent": {"Gd 4f": 98, "O 2p": 1, "Gd 5d": 1, "the rest": 1}, "shares_of_the_highest_filled_state_percent": {"O 2p": 94, "Gd 4f": 3, "Gd 5d": 1, "the rest": 2}, "shares_of_the_lowest_empty_state_percent": {"Gd 4f": 98, "the rest": 1}}, "structure": {"cell": {"a": 13.864, "b": 8.291, "c": 5.066}, "sites": [["Gd", "8d", 0.1255, 0.0082, 0.1617], ["Si", "4c", 0.18, 0.25, 0.6233], ["Si", "4c", 0.461, 0.25, 0.1236], ["O", "4c", 0.0796, 0.25, 0.442], ["O", "4c", 0.1546, 0.25, 0.9328], ["O", "4c", 0.4011, 0.25, 0.8503], ["O", "8d", 0.0471, 0.584, 0.7891], ["O", "8d", 0.2317, 0.0883, 0.5162]], "relaxed_in": "r²SCAN", "starting_structure": "a measured one from the Crystallography Open Database"}, "ground_state": {"method": "r²SCAN", "program": "our DFT code", "energy_above_hull_meV_per_atom": 0, "magnetic_order": "antiferromagnetic", "kind_of_order_is_decided_in_this_method": false}, "notes_on_the_results": {"notes": ["The remaining notes are on the crystal's structure and ground state.", "The crystal's relaxation began in space group Pna2_1 with 44 atoms in the primitive cell, and ended within 0.03 Å of the higher symmetry of space group Pnma.", "The magnetic order is undecided, since the lowest states are too close to rank with confidence."]}, "run_times": {"this_property": ["Our DFT code, r²SCAN single point with density of states (44 atoms, 45 k-points, 308-point k-mesh for the density of states, spin-polarised): 6.0 min on 16 vCPUs (AMD EPYC)."]}}